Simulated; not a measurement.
{"title": "A matched pair for the selective deposition of Ru: Ru(chd)(CO)₃, with SiMe₂(NMe₂)₂ as the inhibitor, on TiN(100) and on Si₃N₄", "precursor": "Ru(chd)(CO)₃ [tricarbonyl(1,3-cyclohexadiene)ruthenium]", "inhibitor": "SiMe₂(NMe₂)₂ [bis(dimethylamino)dimethylsilane]", "co-reactant": "H₂ [hydrogen]", "series": ["Selective deposition: each precursor, after SiMe₂(NMe₂)₂ [bis(dimethylamino)dimethylsilane], on two surfaces. The first is bare TiN(100), and the second is amorphous Si₃N₄ with 4.3 NH₂ and 4.3 NH per nm²", "Selective deposition: Ru(chd)(CO)₃ [tricarbonyl(1,3-cyclohexadiene)ruthenium], after each inhibitor, on two surfaces. The first is bare TiN(100), and the second is amorphous Si₃N₄ with 4.3 NH₂ and 4.3 NH per nm²"], "method": "Plane-wave PAW DFT, on periodic slabs. Learned potentials quenched any glass and proposed the poses and paths, and r²SCAN+rVV10 refined the lowest, so it gives the structures, bond lengths and charges. The other functionals' energies are single points on those structures, with hybrids only where the slab has a gap. A lower pose or path may exist, and only a few sorts of first reaction were searched. On a layer those were up to three sorts at what is left of the surface, and one attack on the inhibitor.", "known_errors": "Such calculations failed our test of whether they predict a measured selectivity. A kinetic rule, which we fixed beforehand, turned their energies into a call of growth on one surface, on the other, or with no selectivity. It was right for 22 of 50 published cases (44%), where always saying “no selectivity” is right for 25. Of the 25 selective cases it got 6 and had 3 backwards, and it called 9 of the other 25 selective. Where all the functionals agreed it was right for 19 of 38. On 24 further cases it got 11, as does that same guess. This tests the slabs, the energies and that rule together, and says nothing of any one energy's accuracy. The simpler comparisons of rates that are given here weren't tested themselves, and neither they nor the methods' agreement should be read as a forecast of whether or where a film grows. Each surface is one small, ideal patch, which is taken to stay as it is. A rate is that of the most reactive site that was found, however scarce, so a face with few such sites can seem as reactive as one with many. Steps, grain boundaries, dirt, later reactions, the precursor's decomposition in the gas and the growth of nuclei are left out, so a ratio of first steps' rates isn't a film's selectivity. This method's transition states missed our check against measurements: r²SCAN+rVV10 put 18 of 19, mostly of small molecules on silicon and metals, lower against the gas than experiments do, and was off by 0.38 eV on average (76% of their mean size, or 3.7 decades in a rate at 250 °C), and rev-vdW-DF2 by 0.30 eV (59%). A second check judged r²SCAN+rVV10's mean errors by pass marks that we fixed beforehand. Its measurements are mostly of small molecules, and its desorptions mostly of weakly bound ones, near 200 K. The 55 free-energy barriers to desorption from metals were 22% off, mostly too high, which passes, but is no better than guessing one value for all (rev-vdW-DF2 was 30% off, mostly too low, and misses). Without Au and Ag r²SCAN+rVV10's error is 32%, which would miss. The 31 on bare oxides and graphite were 18% off, which passes (rev-vdW-DF2 was 29% off, and misses). The 20 prefactors of desorption were 1.5 decades off, mostly too high, which only just passes, but is no better than guessing one value for all. The 16 free-energy barriers to a first reaction on metals were 26% off, mostly too low, which misses (rev-vdW-DF2 was 26% off, mostly too low, and misses). The 14 free-energy barriers to a layer's decomposition on metals were 51% off, mostly too high, which misses, and is no better than guessing one value for all (rev-vdW-DF2 was 50% off, and misses). The worst was four times too high, in a perfect layer that left its fragments no free site, and 3 more layers gave no value. The 10 chances that a precursor reacts at a collision were 4.2 decades off, too high in 8, which misses, and is no better than guessing one value for all (rev-vdW-DF2 was 4.0 decades off, too high in 8, and misses). About half of those references are our estimates from the dose that saturates a face, whereas the calculation is for its best site. The 12 chances that H₂ or CH₄ reacts at a collision with a metal were 1.6 decades off, too high in 12, which passes (rev-vdW-DF2 was 1.0 decades off, too high in 10, and passes). The 43 full layers' densities were 27% off, which misses. On metals the outcome was right for 42 of 43 molecules that react on heating, and 18 of 27 that leave whole, which misses. Another 5 of its slowest cases hadn't ended. No rate was checked for a precursor of Mo, Ru or Hf, on a native oxide, or for any precursor on a layer. The Si₃N₄ slab isn't in its lowest form. The values here count from the slab as it was prepared, unless they say otherwise.", "definitions": "Energies are electronic ones, in eV, with no zero-point term. A binding energy, a top and a reaction energy count from the surface and the molecule apart, and are negative where they lie lower. A reaction's top is its highest saddle, or what stands in for one, and its products may lie higher still. Its barrier is that top above the whole molecule's bound state, as it's given. No barrier was searched between that state and the gas or a path's start, so the desorption barrier is taken as the binding's size. A reaction's values are those of the site where its path was followed, and its product may lie lower at another. A table of the fastest reaction's rates takes each method's own fastest at each temperature. But on a layer each reaction's way in from the gas was followed too, and gives the top where it's the harder step. A layer's loss counts from the intact layer, with any co-reactant apart. It's that of one of the better-held molecules, so a weaker one may go sooner, and the last ones later. A method that has no value for it is given r²SCAN+rVV10's in the fates. Those and the uptakes are a freshly dosed layer's, before any co-reactant. A star marks what is bound to the surface, and ·H a molecule or ligand that has taken up a hydrogen.", "rates": {"about": "Rates are by transition-state theory, from each named method's energies on r²SCAN+rVV10's structures, with a value for each temperature. The spread is the range of the methods' logarithms. rev-vdW-DF2 and optB88-vdW are close kin, so their agreement shows little. Gases are ideal, with their translation, rigid rotation, symmetry number and spin. Calculated vibrations are r²SCAN+rVV10's harmonic ones, of the whole molecule and of the surface's light atoms that it engages. A small imaginary one counts as real, and any under 50 cm⁻¹ is raised to that. Estimated vibrations come from a rule of ours, which turns a gas's rigid motions into soft vibrations and is fitted to calculated ones, so their prefactors are only typical ones. On 919 calculated states, most of them outside that fit, it misses the free energy's thermal part by 12% on average (about 13-fold in a rate at 280 °C), and by far more with bulky ligands, so it's shifted to match a like calculated state where there is one. For a bulky precursor that is bonded or reacting on an insulator's layer, that shift instead comes from fits of ours to how tightly its structure is held, made on about 4,000 calculated states. With each face left out in turn, they miss those states' thermal part by 5% on average (about threefold in a rate at 250 °C). They're less sure in the most crowded states, and at a top that is no saddle. On a conductor's layer the same fits are used, and are less sure, since they were made on insulators. They're corrected there by half of their mean miss on the clean face, for that precursor or else for others. Every site is taken to cover 0.2 nm², to match the calculated one, to ignore its neighbours and to trap each molecule that strikes it while it's empty. Desorption follows from that by detailed balance. “At once” marks a constant over kT/h, about 10¹³ s⁻¹, where this theory fails and no spread is given. A reaction's rate is how fast an unreacted site is converted for good, if that were its only reaction. A product can fall back until its by-product leaves, or until a further step uses it up, which is assumed to take a second. Only the time that a site spends unreacted is counted, so a rate can exceed that step's. A layer's group that leaves as a molecule counts as lost only once it's in the gas. An H atom that splits off an arriving molecule on a metal is assumed not to return. The rate includes the wait for a molecule, so it can't exceed the collisions, and methods that all reach that limit may still differ on the barrier. Tunnelling, other conformers and a weakly bound molecule's free gliding are left out, so the spread isn't the whole error. These are single steps on an ideal face, and not rates of growth.", "celsius": [150, 250, 350], "pressures_Pa": {"precursor": 10, "inhibitor": 100, "co-reactant": 100}}, "surfaces": {"TiN(100)": {"is": "bare TiN(100)", "work_function_eV": {"r²SCAN+rVV10": 2.79}}, "Si₃N₄": {"is": "amorphous Si₃N₄ with 4.3 NH₂ and 4.3 NH per nm²", "note": "This is one patch of 1.2 nm² of one glass, whose sites differ from each other and from other patches'. Its top has tetrahedra that share an edge, which may be unusually reactive.", "slab's_band_edges_from_the_vacuum_eV": {"r²SCAN+rVV10": {"highest_filled": -4.53, "lowest_empty": -0.76}, "HSE06-D3(BJ)": {"highest_filled": -5.15, "lowest_empty": -0.75}}}}, "precursor_on_the_clean_surfaces": {"Si₃N₄": {"cell": "1.16 nm², 105 atoms before the gas, 1×1 k-points and 540 eV", "whole_molecule": {"held_by": "no bond or hydrogen bond, going by distances", "shortest_distances_Å": {"its H to the face's Si": 2.97}, "bader_charge_of_the_bound_molecule_e": -0.03, "binding_energy_eV": {"r²SCAN+rVV10": -0.8, "rev-vdW-DF2": -0.69, "optB88-vdW": -0.92, "HSE06-D3(BJ)": -0.9, "ωB97M-V": -0.86, "spread": "0.23 eV (29%)"}, "vibrations": "calculated", "desorption": {"log10_prefactor_per_second_at_250_C": 17.8, "log10_rate_constant_per_second": {"r²SCAN+rVV10": [9.5, 11.1, 12.2], "rev-vdW-DF2": [10.8, 12.2, 13.0], "optB88-vdW": [8.1, 10.0, 11.2], "HSE06-D3(BJ)": [8.3, 10.1, 11.3], "ωB97M-V": [8.7, 10.5, 11.6], "spread": [2.7, 2.2, 1.8]}}}, "fastest_reaction_by_r²SCAN+rVV10_at_250_C": {"equation": "Ru(chd)(CO)₃ → Ru(chd)(CO)₂* + CO", "sort": "loss of its CO to the gas", "lengths_at_its_top_Å": {"Ru–C, parting": 2.69, "Ru–N, forming": 2.78}, "reaction_energy_with_the_by_product_in_the_gas_eV": {"r²SCAN+rVV10": 0.45, "rev-vdW-DF2": 0.5, "optB88-vdW": 0.3, "HSE06-D3(BJ)": 0.29, "ωB97M-V": 0.18, "spread": "0.32 eV (71%)"}, "desorption_barrier_of_the_by_product_eV": {"r²SCAN+rVV10": 0.2, "rev-vdW-DF2": 0.19, "optB88-vdW": 0.23, "HSE06-D3(BJ)": 0.21, "ωB97M-V": 0.19, "spread": "0.04 eV (20%)"}, "vibrations": "calculated", "log10_prefactor_per_second_at_250_C": 13.2}, "other_reactions": [{"equation": "Ru(chd)(CO)₃ → RuC₉H₈O₃(NH₂)*, with what it took from the face in brackets"}, {"equation": "N–H* + Ru(chd)(CO)₃ → N–Ru(CO)₃(chd·H)*", "notes_on_the_results": {"doubts": ["At 250 °C its product mostly falls back.", "A path with a saddle 1.22 eV lower was passed over, for its poorer product or its other stages."]}}]}}, "inhibitor_on_the_clean_surfaces": {"TiN(100)": {"cell": "1.16 nm², 104 atoms before the gas, 3×3 k-points and 510 eV", "whole_molecule": {"held_by": "2 bonds between its N and the face's Ti", "shortest_distances_Å": {"its N to the face's Ti": 2.5}, "its_most_stretched_bond": "Si–N, by 4%", "bader_charge_of_the_bound_molecule_e": -0.07, "binding_energy_eV": {"r²SCAN+rVV10": -1.43, "rev-vdW-DF2": -1.17, "optB88-vdW": -1.4, "spread": "0.26 eV (18%)"}, "vibrations": "calculated", "desorption": {"log10_prefactor_per_second_at_250_C": 20.5, "log10_rate_constant_per_second": {"r²SCAN+rVV10": [4.8, 7.8, 9.8], "rev-vdW-DF2": [7.9, 10.3, 11.9], "optB88-vdW": [5.2, 8.2, 10.1], "spread": [3.1, 2.5, 2.1]}}}, "fastest_reaction_by_r²SCAN+rVV10_at_250_C": {"equation": "SiMe₂(NMe₂)₂ → SiMe₂(NMe₂)* + NMe₂*", "doubts": ["Some of these results are doubtful; see the notes after them."], "sort": "scission of its Si–NMe₂ bond", "lengths_at_its_top_Å": {"Si–N, parting": 2.28}, "bader_charge_of_the_gas's_atoms_at_its_end_e": 0.17, "reaction_energy_eV": {"r²SCAN+rVV10": -1.52, "rev-vdW-DF2": -1.19, "optB88-vdW": -1.42, "spread": "0.33 eV (22%)"}, "vibrations": "calculated", "log10_prefactor_per_second_at_250_C": 11.1, "notes_on_the_results": {"doubts": ["Its reaction energy is that of a lower form of the product, to which no way was calculated."]}}, "other_reactions": [{"equation": "SiMe₂(NMe₂)₂ → C₆H₁₇N₂Si* + H*, by C–H scission, with the H going to the face's N", "r²SCAN+rVV10": {"reaction_energy_eV": -0.26}, "notes_on_the_results": {"doubts": ["At 250 °C its product mostly falls back."]}}, {"equation": "SiMe₂(NMe₂)₂ → C₆H₁₇N₂Si* + H*, by C–H scission, on the face's metal atoms", "r²SCAN+rVV10": {"reaction_energy_eV": -1.25}}]}, "Si₃N₄": {"cell": "1.16 nm², 105 atoms before the gas, 1×1 k-points and 510 eV", "whole_molecule": {"held_by": "1 hydrogen bond between its N and the face's H", "shortest_distances_Å": {"its N to the face's H": 2.31}, "bader_charge_of_the_bound_molecule_e": 0.0, "binding_energy_eV": {"r²SCAN+rVV10": -0.75, "rev-vdW-DF2": -0.66, "optB88-vdW": -0.92, "HSE06-D3(BJ)": -0.81, "ωB97M-V": -0.87, "spread": "0.26 eV (35%)"}, "vibrations": "calculated", "desorption": {"log10_prefactor_per_second_at_250_C": 18.2, "log10_rate_constant_per_second": {"r²SCAN+rVV10": [10.6, 12.0, 13.0], "rev-vdW-DF2": [11.7, 12.9, "at once"], "optB88-vdW": [8.6, 10.4, 11.7], "HSE06-D3(BJ)": [9.9, 11.5, 12.5], "ωB97M-V": [9.2, 11.0, 12.1], "spread": [3.1, 2.5, null]}}}, "fastest_reaction_by_r²SCAN+rVV10_at_250_C": {"equation": "N–H* + SiMe₂(NMe₂)₂ → N–SiMe₂(NMe₂)* + HNMe₂", "sort": "exchange of its NMe₂ with the face's N–H", "lengths_at_its_top_Å": {"N–H, parting": 1.69, "H–N, forming": 1.07, "Si–N, forming": 2.45}, "reaction_energy_with_the_by_product_in_the_gas_eV": {"r²SCAN+rVV10": -0.47, "rev-vdW-DF2": -0.41, "optB88-vdW": -0.56, "HSE06-D3(BJ)": -0.62, "ωB97M-V": -0.55, "spread": "0.21 eV (45%)"}, "desorption_barrier_of_the_by_product_eV": {"r²SCAN+rVV10": 0.43, "rev-vdW-DF2": 0.41, "optB88-vdW": 0.52, "HSE06-D3(BJ)": 0.48, "ωB97M-V": 0.45, "spread": "0.11 eV (26%)"}, "vibrations": "calculated", "log10_prefactor_per_second_at_250_C": 11.3}}}, "inhibitor_layers": {"TiN(100)": {"form": "a layer of SiC₄H₁₂N and C₂H₆N from SiMe₂(NMe₂)₂, held by Si–N and N–Ti bonds (SiMe₂(NMe₂)₂ → SiC₄H₁₂N* + C₂H₆N*)", "molecules_in_the_cell": 2, "molecules_per_nm2": 1.1, "height_Å": 4.0, "bonds_to_the_face_of_its_largest_fragment": {"Si–N": {"for_each_molecule": 1.0, "mean_Å": 1.73}, "N–Ti": {"for_each_molecule": 1.0, "mean_Å": 2.36}}, "share_of_the_face_hidden_from_above": 0.72, "widest_opening_from_above_Å": 2.9, "widest_opening_with_one_missing_Å": 9.0, "energy_of_adding_the_first_eV": {"r²SCAN+rVV10": -1.53, "rev-vdW-DF2": -1.19, "optB88-vdW": -1.41, "spread": "0.34 eV (22%)"}, "loss_by_heat": {"equation": "C₄H₁₂NSi* → CH₃* + C₃H₉NSi*", "doubts": ["Only the scission of one of each molecule's Si–C bonds was searched. Its other bonds may part far sooner.", "Some of these results are doubtful; see the notes after them."], "reaction_energy_eV": {"r²SCAN+rVV10": 1.44, "rev-vdW-DF2": 1.49, "optB88-vdW": 1.44, "spread": "0.05 eV (3%)"}, "vibrations": "calculated and estimated", "log10_rate_of_crossing_its_top_per_molecule_per_second": {"r²SCAN+rVV10": [-7.1, -3.3, -0.7], "rev-vdW-DF2": [-7.4, -3.5, -0.9], "optB88-vdW": [-7.6, -3.6, -1.0], "spread": [0.5, 0.3, 0.3]}, "notes_on_the_results": {"doubts": ["By r²SCAN+rVV10 at 250 °C its product mostly falls back, so its rate of crossing is an upper limit on its decomposing by this path.", "In C₄H₁₂NSi* → CH₃* + C₃H₉NSi* nothing was followed to the gas. Its products lie where the path ended, which may be far above their lowest places. So the molecule may decompose nearly as fast as it crosses that top."]}}, "loss_by_H₂": {"equation": "C₄H₁₂NSi* + H₂ → C₄H₁₃NSi + H*", "reaction_energy_with_the_by_product_in_the_gas_eV": {"r²SCAN+rVV10": 2.09, "rev-vdW-DF2": 1.86, "optB88-vdW": 2.05, "spread": "0.23 eV (11%)"}, "vibrations": "calculated", "log10_rate_per_molecule_per_second": {"r²SCAN+rVV10": [-24.6, -19.1, -15.4], "rev-vdW-DF2": [-23.7, -18.4, -14.8], "optB88-vdW": [-23.7, -18.4, -14.8], "spread": [0.9, 0.7, 0.6]}, "notes_on_the_results": {"doubts": ["Bonds other than its own changed too, and the energies include that."]}}}, "Si₃N₄": {"no_layer": "No layer was built, since by r²SCAN+rVV10 the whole molecule leaves within a second even at 100 °C, and no reaction that was found would leave a lasting product within an hour at 1 kPa and up to 400 °C."}}, "precursor_on_a_full_layer": {"TiN(100)": {"note": "These take the layer as given, though r²SCAN+rVV10 doesn't show it to stay at 350 °C.", "cell": "1.78 nm², with 214 atoms in the slab and its layer, 2×2 k-points and a cutoff of 540 eV", "not_searched": ["The clean face's reaction Ru(chd)(CO)₃ → C₉H₇O₃Ru* + H*, by C–H scission, with the H going to the face's N wasn't searched here.", "The clean face's reaction Ru(chd)(CO)₃ → RuC₉H₈O₃*, with new covalent bonds wasn't searched here.", "The products of scission of its Ru–CO bond didn't keep their bonds as DFT relaxed them.", "The products of scission of one of its C–H bonds on the face's metal atoms didn't keep their bonds as DFT relaxed them."], "whole_molecule": {"held_by": "bonding of its C to the face's Ti and bonding of its O to the face's Ti", "shortest_distances_Å": {"its O to the face's Ti": 2.25, "its C to the face's Ti": 2.23}, "height_of_its_Ru_above_the_undisturbed_layer's_highest_heavy_atom_Å": 0.7, "bader_charge_of_the_bound_molecule_e": -1.28, "binding_energy_eV": {"r²SCAN+rVV10": -0.97, "rev-vdW-DF2": -0.43, "optB88-vdW": -0.82, "spread": "0.54 eV (56%)"}, "vibrations": "estimated", "desorption": {"log10_prefactor_per_second_at_250_C": 20.3, "log10_rate_constant_per_second": {"r²SCAN+rVV10": [9.7, 11.7, 13.1], "rev-vdW-DF2": ["at once", "at once", "at once"], "optB88-vdW": [11.5, "at once", "at once"]}}}}}, "comparison": {"about": "These are calculated steps on ideal slabs, and no forecast of whether or where a film grows, even where the methods agree. A rule that we built on such steps called 22 of 50 published cases of selective deposition rightly (44%), where always saying “no selectivity” gets 25. What follows comes from the same states as the rates above. The precursor's uptake is how often an empty site gains it for at least a second. Where the bound molecule stays that long, every collision is assumed to count, less any that a calculated saddle before that state turns back. Otherwise it's the collisions times the chance of its likeliest reaction that leaves its central atom there. It has a range where a product can fall back or carry that atom off, or where the whole molecule, if it ignored its neighbours, would fill most sites but leaves within a second, as the further step that uses that state up takes a second or no time. Where r²SCAN+rVV10 has a by-product leave within that second, its calculated exit is the further step, and gives no range. By our own criterion the inhibitor stays where a lone molecule takes the layer's form within 100 s at 100 Pa, and then can't return to the gas within a second. A form that loses an H to a metal, or an acidic one to a bare metallic nitride's N or a metal's adsorbed O (whose hop to the metal is assumed), stays instead unless it's over 0.2 eV uphill in free energy, with that H adsorbed or gone as H₂ at 0.1 Pa, and always where we lack the H's energy. The layer is then taken to be complete, unless heat removes one of its molecules, or takes one over the top of a scission on a metal (other than a β hydrogen's), within a second, which may only thin it, and the precursor then has no rate. Nor has it where a form that wouldn't last crosses such a top, or loses one of two fragments other than H, sooner than it returns to the gas. Otherwise, where no form stays the surface is taken to be clean, though a few molecules may still break there, and where only another form does, whose layer wasn't calculated, the precursor has no rate. A layer is full by our own cut-off on what a further molecule gains, and a missing molecule's site is as it was before the inhibitor came. Further bonds, cross-links and reactions of a molecule's leftover ligands are left out, and only a few sorts of loss were searched. A form that has given off a by-product is assumed not to return, though on a hydroxylated oxide it might, by taking a neighbouring OH's proton.", "the_inhibitor's_fate": {"TiN(100)": {"note": "These leave out a possible way of decomposing, which wasn't searched.", "r²SCAN+rVV10": ["stays", "stays", "doesn't stay"], "rev-vdW-DF2": ["reacts too slowly to stay", "doesn't stay", "doesn't stay"], "optB88-vdW": ["stays", "stays", "doesn't stay"]}, "Si₃N₄": {"r²SCAN+rVV10": ["reacts too slowly to stay", "reacts too slowly to stay", "reacts too slowly to stay"], "rev-vdW-DF2": ["reacts too slowly to stay", "reacts too slowly to stay", "reacts too slowly to stay"], "optB88-vdW": ["reacts too slowly to stay", "reacts too slowly to stay", "reacts too slowly to stay"], "HSE06-D3(BJ)": ["reacts too slowly to stay", "reacts too slowly to stay", "reacts too slowly to stay"], "ωB97M-V": ["reacts too slowly to stay", "reacts too slowly to stay", "reacts too slowly to stay"]}}, "log10_of_the_precursor's_uptake_on_TiN(100)_over_that_on_Si₃N₄": {"without the inhibitor": {"r²SCAN+rVV10": [14.9, "11.8 to 13.5", "9.8 to 11.9"], "rev-vdW-DF2": ["9.7 to 14.7", "7.6 to 11.5", "6.2 to 9.3"], "optB88-vdW": ["10.3 to 13.2", "8.1 to 11.3", "6.6 to 9.5"], "spread": [5.2, 4.2, 3.6]}}, "at_250_C": {"the inhibitor": "By r²SCAN+rVV10, on TiN(100) the inhibitor stays, and on Si₃N₄ it reacts too slowly to stay. On TiN(100) the layer may decompose far sooner than calculated, by a scission that wasn't searched. On TiN(100) each of its molecules keeps a reactive group on its Si, whose further reactions are left out. By rev-vdW-DF2, on TiN(100) it doesn't stay.", "without the inhibitor": "By r²SCAN+rVV10, on TiN(100) the precursor is taken up by reacting (Ru(chd)(CO)₃ → C₉H₇O₃Ru* + H*, by C–H scission, on the face's metal atoms), at about 10^2 s⁻¹, or at about 10^4 s⁻¹ if the product of another path (Ru(chd)(CO)₃ → Ru(chd)(CO)₂* + CO*), which can fall back, is used up at once. On TiN(100) part of that reaction's way has no calculated top, so the rate may be too high. On TiN(100) that holds only if the H that it loses doesn't return. On Si₃N₄ the precursor is taken up by reacting (Ru(chd)(CO)₃ → Ru(chd)(CO)₂* + CO), at about 10^-9 s⁻¹. Its calculated uptake is at least tenfold faster on TiN(100) by all 3 methods."}}, "run_times": {"about": "Measured hours of all the calculations that this pair draws on, most of which other records share. A card is a GPU.", "programs": ["dft", "dft", "PET-MAD-S 1.6.0", "dft-python", "simple-dftd3 1.7"], "r²SCAN+rVV10": {"core_hours": 2104.75, "card_hours": 1.07}, "rev-vdW-DF2": {"core_hours": 183.34}, "optB88-vdW": {"core_hours": 219.12}, "HSE06-D3(BJ)": {"core_hours": 0.08, "card_hours": 0.09}, "ωB97M-V": {"core_hours": 0.19, "card_hours": 0.15}, "searches, and other runs": {"core_hours": 655.35, "card_hours": 0.24}}}